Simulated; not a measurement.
{"material": "P-62m TaN(10-11) on P4/mmm CoPt(001)", "family": "joints between two conductors", "design": {"substrate": "CoPt", "film": "TaN", "fit": 1}, "method": "One abrupt interface between two stoichiometric slabs in vacuum, at 0 K, with the film strained to the substrate. Indices are on the axes of each space group's standard setting. Each crystal was relaxed beforehand in r²SCAN+rVV10 in VASP. The learned potential PET-MAD ranked its faces and endings, and with D3 chose the arrangement, and but for magnetic metals and some other magnets set the film's thinning and inner displacements and each slab's far face, which DFT holds as they are. r²SCAN+rVV10 in our DFT code (PAW, 480 eV, dipole correction) relaxed up to 6 Å on each side of the interface, and the same atoms of each slab alone, for up to three pairs of endings. The values are those of the pair with the highest work of separation less the cost of its two cuts, which is the potential's less what the bare slabs gain in DFT.", "check_against_measurements": {"summary": "The works were compared with published values for 30 pairs. The 6 pairs of solid elements, whose values rest on estimated surface energies, were 0.27 J/m² off (root mean square), but the 24 of a metal on a carbide, nitride or boride, mostly measured as liquid drops and then raised by 28% (the median by which the solid metals' calculated surface energies exceed their liquids' measured surface tensions), were 1.3 J/m² too high on average, and their differences hardly beat predicting none (1.15 against 1.26 J/m²). The work functions of 41 faces, nearly all of elements, were 0.31 eV off, and 0.11 eV too low on average. Works between other compounds, and the distance, are unchecked. About a fifth of the library was added after this comparison: most of its magnets, ordered alloys and semimetals, every crystal of over 24 atoms, and those with Pr, Nd or a noble gas.", "properties": {"work of separation": {"bar": "missed, with an error in a change of 1.18 J/m², against a bar of 0.45 and 1.44 for predicting no change", "least_change_taken_as_resolved": "1.45 J/m²"}, "contact potential": {"bar": "missed, with an error in a change of 0.41 eV, against a bar of 0.30 and 0.82 for predicting no change", "least_change_taken_as_resolved": "0.45 eV"}}}, "warnings": ["Nothing tests how far the two crystals would react in time, or whether this interface could be grown. Other faces, endings or oxygen contents can give very different values."], "substrate": {"formula": "CoPt", "space_group": "P4/mmm", "lattice_lengths_A": [2.672, 2.672, 3.711], "face": "(001)", "cells_in_the_ending": 1, "outer_planes_before_relaxing": "Pt, Co at 1.9 Å", "on_the_relaxed_bare_face": "each element's outermost atom lies at a depth of 0.0 Å for Pt and 1.8 Å for Co", "bare_work_function_eV": 5.23}, "film": {"formula": "TaN", "space_group": "P-62m", "lattice_lengths_A": [5.193, 5.193, 2.905], "face": "(10-11)", "cells_in_the_ending": 1, "outer_planes_before_relaxing": "N, Ta at 0.6 Å, TaN at 1.0 Å, Ta at 1.4 Å", "on_the_relaxed_bare_face": "each element's outermost atom lies at a depth of 0.0 Å for N and 0.6 Å for Ta", "note": "The lattice lengths are the unstrained crystal's, and the bare levels the strained film's.", "bare_work_function_eV": 4.05}, "fit": "1 cell of TaN(10-11) on 4 of CoPt(001), with [1-210] along [100], in 28.6 Å² and 62 atoms; the film is strained by +2.9% and −0.2% in the plane and −0.5% along its normal", "values": {"work_of_separation_J_per_m2": 3.73, "shortest_distance_across_A": 2.02, "contact_potential_eV": -1.18}, "standard_errors": {"work_of_separation_J_per_m2": 0.01, "contact_potential_eV": 0.37, "shortest_distance_across_A": 0.05}, "definitions": {"work_of_separation_J_per_m2": "The energy to part the interface into two relaxed slabs, with the film still strained.", "shortest_distance_across_A": "The shortest distance between an atom of the substrate and one of the film.", "contact_potential_eV": "The film's work function less the substrate's, on the bare faces that join.", "standard_errors": "Rough allowances for tied endings, a field in a slab, charge in r²SCAN's bands or a semimetal's gap on the k-mesh. They aren't statistical, and leave out the method's own error."}, "search": ["the learned potential PET-MAD, with D3's dispersion, relaxed 32 placings of 2 pairs of endings, and has a work of separation of 4.00 J/m² for this one", "CoPt ends, before relaxing and in one cell of its face, in Pt, Co at 1.9 Å", "TaN ends, before relaxing and in one cell of its face, in N, Ta at 0.6 Å, TaN at 1.0 Å, Ta at 1.4 Å", "the potential has no spin, and was given Ni in place of Co", "in the search, ferromagnetic CoPt kept its bulk's structure throughout"], "other_endings": ["in the same DFT with CoPt ending in Co, Pt at 1.9 Å, which ranks 0.04 J/m² behind: contact potential −0.45 eV and work of separation 3.76 J/m², with a bare work function of 4.50 eV for CoPt and N–Co nearest across (its joined cell's furthest atom, of Co, moved 0.18 Å)", "another pair of endings ties with the first, in this ranking or in the potential's alone, so its values could have come first"], "bonding": "shortest distance across 2.02 Å (N–Pt, the film's atom first); contacts within 1.17 times their covalent radii and 0.7 Å of both atoms' shortest: N–Pt 3.5 per nm² at 2.02 Å, Ta–Pt 24.5 per nm² at 2.70–3.12 Å", "structure": {"cell_A": [[-5.344, 0.0, 0.0], [-2.672, -5.344, 0.0], [0.0, 0.0, 40.32]], "symbols": "Co Pt Co Pt Co Pt Co Pt Co Pt Co Pt Co Pt Co Pt Co Pt Co Pt Co Pt Co Pt Co Pt Co Pt Co Pt Co Pt N Ta Ta N Ta N N Ta Ta N Ta N N Ta Ta N Ta N N Ta Ta N Ta N N Ta Ta N Ta N", "substrate_atoms": 32, "positions_from_the_learned_potential_A": [[-5.34, -2.67, 7.15], [-4.01, -1.34, 9.0], [-5.34, -2.67, 10.86], [-4.01, -1.34, 12.71], [-5.34, -2.67, 14.57], [-4.01, -1.34, 16.42], [-5.34, -2.67, 18.28], [-4.01, -1.34, 20.14], [-2.67, -2.67, 7.15], [-1.34, -1.34, 9.0], [-2.67, -2.67, 10.86], [-1.34, -1.34, 12.71], [-2.67, -2.67, 14.57], [-1.34, -1.34, 16.42], [-2.67, -2.67, 18.28], [-1.34, -1.34, 20.14], [-2.67, 0.0, 7.15], [-4.01, -4.01, 9.0], [-2.67, 0.0, 10.86], [-4.01, -4.01, 12.71], [-2.67, 0.0, 14.57], [-4.01, -4.01, 16.42], [-2.67, 0.0, 18.28], [-4.01, -4.01, 20.14], [0.0, 0.0, 7.15], [-6.68, -4.01, 9.0], [0.0, 0.0, 10.86], [-6.68, -4.01, 12.71], [0.0, 0.0, 14.57], [-6.68, -4.01, 16.42], [0.0, 0.0, 18.28], [-6.68, -4.01, 20.14], [-6.33, -4.31, 33.17], [-5.37, -2.67, 32.58], [-2.61, -0.42, 32.31], [-0.61, -0.61, 32.41], [-2.67, -3.95, 31.96], [-3.66, -1.97, 31.44], [-6.37, -2.83, 30.82], [-5.32, -1.0, 30.31], [-5.29, -4.32, 29.92], [-3.23, -4.29, 29.92], [-2.66, -2.24, 29.53], [-3.7, -0.41, 28.97], [-1.03, -1.25, 28.43], [-2.65, -4.75, 27.89], [-5.31, -2.71, 27.49], [-3.26, -2.7, 27.49], [-2.65, -0.66, 27.09], [-6.38, -4.16, 26.57], [-3.69, -5.02, 26.0], [-2.65, -3.18, 25.44], [-5.31, -1.14, 25.08], [-3.27, -1.13, 25.07], [-5.32, -4.39, 24.7], [-6.37, -2.59, 24.15], [-3.62, -3.45, 23.49], [-2.68, -1.5, 23.05], [-2.51, -4.86, 22.42], [-5.88, -4.86, 22.77], [-5.27, -2.84, 22.21], [-0.98, -1.08, 22.07]], "relaxed_positions_A": [[-5.34, -2.67, 7.15], [-4.01, -1.34, 9.0], [-5.34, -2.67, 10.86], [-4.01, -1.34, 12.71], [-5.34, -2.67, 14.57], [-4.0, -1.34, 16.4], [-5.32, -2.66, 18.28], [-3.96, -1.34, 20.28], [-2.67, -2.67, 7.15], [-1.34, -1.34, 9.0], [-2.67, -2.67, 10.86], [-1.34, -1.34, 12.71], [-2.67, -2.67, 14.57], [-1.34, -1.33, 16.44], [-2.69, -2.65, 18.3], [-1.31, -1.31, 19.99], [-2.67, 0.0, 7.15], [-4.01, -4.01, 9.0], [-2.67, 0.0, 10.86], [-4.01, -4.01, 12.71], [-2.67, 0.0, 14.57], [-4.01, -4.01, 16.43], [-2.72, 0.04, 18.3], [-4.01, -4.0, 20.12], [0.0, 0.0, 7.15], [-6.68, -4.01, 9.0], [0.0, 0.0, 10.86], [-6.68, -4.01, 12.71], [0.0, 0.0, 14.57], [-6.68, -4.0, 16.41], [0.07, -0.04, 18.27], [-6.72, -4.0, 20.14], [-6.33, -4.3, 33.16], [-5.37, -2.67, 32.57], [-2.61, -0.41, 32.3], [-0.61, -0.61, 32.4], [-2.67, -3.95, 31.95], [-3.66, -1.97, 31.43], [-6.37, -2.83, 30.81], [-5.31, -1.0, 30.3], [-5.28, -4.32, 29.91], [-3.23, -4.29, 29.91], [-2.65, -2.24, 29.52], [-3.7, -0.41, 28.96], [-1.03, -1.25, 28.42], [-2.64, -4.75, 27.88], [-5.3, -2.7, 27.48], [-3.26, -2.7, 27.48], [-2.64, -0.66, 27.08], [-6.37, -4.17, 26.55], [-3.69, -5.0, 26.01], [-2.64, -3.17, 25.43], [-5.31, -1.13, 25.07], [-3.25, -1.12, 25.07], [-5.31, -4.39, 24.68], [-6.38, -2.6, 24.13], [-3.64, -3.43, 23.5], [-2.68, -1.49, 23.04], [-2.56, -4.93, 22.53], [-5.9, -4.86, 22.78], [-5.28, -2.85, 22.21], [-1.02, -1.13, 21.97]], "largest_force_eV_per_A": 0.062}, "run_times": ["structure search with the learned potential PET-MAD and D3 (62 atoms): 97 s on 16 vCPUs (Intel Xeon).", "r²SCAN+rVV10 relaxation of a slab in our DFT code, 5 runs (30 to 62 atoms): 36 to 805 s each on 16 vCPUs (AMD EPYC).", "r²SCAN+rVV10 single point of a slab in our DFT code, 5 runs (30 to 62 atoms): 36 to 1,065 s each on 16 vCPUs (AMD EPYC, Intel Xeon)."]}